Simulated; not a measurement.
{"formula": "CsGdO2", "space_group": "P6_3/mmc", "property": "relaxed structure and formation energy", "method": {"name": "r²SCAN", "program": "dft", "known_error": "On oxides and halides in our tests, it missed measured formation enthalpies by 0.07 eV per atom and volumes by 1% on average. Its competing phases and elements may have used any of our builds. Put on one zero, their energies agreed within 0.13 meV per atom in nine of ten, but about one magnetic run in fifty ended in another state."}, "notes": ["A learned potential took the relaxation's first steps, and DFT finished it. No distortion of lower symmetry was looked for, except any that an order of spins or orbitals brings, so the crystal may be unstable against one.", "The hull is built from a list of measured and predicted phases of these elements, in the same method. Most of those were relaxed by a learned potential and then loosely by DFT, which in a few left the potential's cell as it was.", "The formation energy is relative to bcc Cs, ferromagnetic hcp Gd and O₂ molecules.", "The relaxed crystal is itself among the listed phases, one from the Materials Project.", "Its gap is called direct or indirect in the zone of the magnetic cell, which is twice as large as the crystal's primitive cell and folds its bands.", "The gap in r²SCAN is typically 20 to 30% too narrow, by our tests.", "r²SCAN can choose the wrong magnetic order, or give one to a crystal that really has none."], "caution": "Some of these results are doubtful; see the notes after them.", "structure": {"cell": {"a": 3.589, "c": 13.691}, "sites": [["Cs", "2c", "1/3", "2/3", 0.25], ["Gd", "2a", 0, 0, 0], ["O", "4f", "1/3", "2/3", 0.5834]], "relaxed_in": "r²SCAN", "before_relaxation": {"source": "a calculated one from the Materials Project", "space_group": "P6_3/mmc", "cell": {"a": 3.591, "c": 13.699}, "sites": [["Cs", "2c", "1/3", "2/3", 0.25], ["Gd", "2a", 0, 0, 0], ["O", "4f", "1/3", "2/3", 0.5834]]}}, "values": {"formation_energy_eV_per_atom": -2.81, "energy_above_hull_meV_per_atom": 0, "cohesive_energy_eV_per_atom": 5.41, "band_gap_eV": 3.23, "gap_is_direct": true, "least_direct_gap_eV": 3.23, "density_g_per_cm3": 7.01, "volume_Å3_per_atom": 19.09, "magnetic_order": "antiferromagnetic", "kind_of_order_is_decided_in_this_method": true, "net_moment_μB_per_formula_unit": 0.0, "dimensions_of_bonding": 3, "is_polar": false, "nearest_neighbours_Å": {"Gd–O": 2.37, "Cs–O": 3.08}, "neighbours": {"Cs": "6 O at 3.08 Å [distorted CsO₆ trigonal prism]", "Gd": "6 O at 2.37 Å [GdO₆ octahedron, angles 81 to 99°]", "O": "3 Gd at 2.37 Å and 3 Cs at 3.08 Å"}, "shortest_distances_of_other_pairs_Å": {"Cs–Cs": 3.59, "Gd–Gd": 3.59}, "lowest_mixture_of_other_formulas": [{"formula": "CsGd3O5", "space_group": "Pnma", "share_of_atoms": 0.643, "formation_energy_eV_per_atom": -3.295, "structure_is_by_analogy": true}, {"formula": "Cs5GdO4", "space_group": "Cm", "share_of_atoms": 0.357, "formation_energy_eV_per_atom": -1.797, "structure_is_from": "our own calculations"}], "energy_above_that_mixture_meV_per_atom": -50}, "notes_on_the_results": {"notes": ["Through its 6 O, Gd shares edges with 6 Gd. That count leaves out Cs.", "Another structure of this formula, one built by analogy with a form of RbGdO₂, in space group R-3m, lies 4 meV per atom above the crystal, which counts as a tie, and has nearly the same volume."]}, "run_times": {"relaxation_and_ground_state": ["r²SCAN single point, 11 runs (spin-polarised): from 5 s (8 atoms, 72 k-points, light settings) to 43 s (16 atoms, 162 k-points) on 4 vCPUs (Intel Xeon), summing to 2.6 min.", "r²SCAN single point, 2 runs (32 atoms, 24 k-points, spin-polarised, light settings): 11 to 15 s each on 16 vCPUs.", "r²SCAN relaxation (8 atoms, 98 k-points, spin-polarised, 5 steps): 21 s on 4 vCPUs (Intel Xeon Platinum 8488C).", "r²SCAN single point with band energies, 2 runs (16 atoms, 162 k-points, spin-polarised): 37 s (bands at 24 k-points) and 70 s (bands at 66 k-points) on 4 vCPUs (Intel Xeon 6975P-C).", "Together these used 26 vCPU-minutes."]}}